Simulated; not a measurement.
{"guest": "Cl", "face": "tetragonal MoSi₂(110)", "about": "Cl in place of Si, from the face inwards. That bears on whether it gathers at the face of a growing film of MoSi2, or is buried in it. The face was cut from the crystal with a = 3.22, c = 7.87 Å, with Mo and Si outermost.", "method": "Plane-wave PAW DFT in VASP 6.6.1, with its usual datasets at 450 eV. rev-vdW-DF2 made the structures, from the proposals of the learned potential PET-MAD. RPBE, BEEF-vdW and r²SCAN+rVV10 are single points on those, with all lengths scaled to each one's own lattice. The face is an ideal one, in a small cell with no other defect, and energies are electronic unless they say otherwise. The slab is Mo18Si36, 11.4 Å thick with its lowest 18 atoms held, in a cell of 0.54 nm² by 24.9 Å. Its k-mesh is 3×3 for structures and 5×5 for energies, which are extrapolated from a Gaussian smearing of 0.2 eV, and have a dipole correction. The slab's runs have no spin, and each state was tested for a magnet from one start in rev-vdW-DF2. Against rev-vdW-DF2's, lengths are +0.5% in RPBE, +0.0% in BEEF-vdW, -0.5% in r²SCAN+rVV10. The guest is counted from HCl less ½ H2, in the gas, and the atom that it replaces from solid Si, which needn't be in equilibrium with this compound.", "search": "One Si atom was replaced in each of 3 of its planes. At each site, PET-MAD relaxed 32 starts up to 1.5 Å off the site, and DFT the lowest one or two that stayed within 2.4 Å of it and left the other atoms on theirs. Any structure in which whole planes of the film had slid was set aside, even if lower, since these values are for the unfaulted film. The guest may be lower between the atoms, on top of the face, or where a neighbour has filled the site, none of which is sought here, and nor is any barrier.", "known_errors": ["Our check against measurements, mostly quoted ones, had only lone atoms in pure metals, with no halogen and only two on a lattice site. It added the interstitials' zero-point energies. For the deepest H's energy against the enthalpy of solution in the bulk, in 14 cases (H), rev-vdW-DF2 was off by a mean 0.11 eV (24% of their mean size), and by 21% in the changes between them, which met our mark. The first figure is 42% in RPBE, 52% in BEEF-vdW and 23% in r²SCAN+rVV10. For the face's state against the deepest, beside the enthalpy of segregation, in 15 cases (C, S, Si and H), rev-vdW-DF2 was off by a mean 0.29 eV (23% of their mean size), and by 56% in the changes between them, which missed our mark. The first figure is 25% in RPBE, 25% in BEEF-vdW and 30% in r²SCAN+rVV10. Those on a lattice site were off by 0.70 eV (50%) and 0.75 eV (79%), against measurements that we had marked beforehand as weak.", "In random samples, the differences between a case's states and tops moved by a mean 0.01 eV (1% of their mean size) and at most 0.10 eV, in 174 cases, with two more k-points each way in rev-vdW-DF2. Lone atoms' formation energies then moved by a mean 0.01 eV (1% of their mean size) and at most 0.14 eV, in 171 cases. The Bader charges' grid wasn't tested.", "Our DFT code, a second code with its own datasets, differed on the energies between states and tops by a mean 0.02 eV (1% of their mean size) and at most 0.14 eV, in 122 cases, and in r²SCAN+rVV10 by a mean 0.02 eV (1% of their mean size) and at most 0.15 eV, in 122 cases. It didn't repeat the formation energies.", "On lattice sites, a larger slab moved those differences in rev-vdW-DF2 by a mean 0.11 eV (13% of their mean size) and at most 0.53 eV, in 18 cases, and the formation energies by a mean 0.09 eV (5% of their mean size) and at most 0.59 eV, in 20 cases.", "Between the atoms, a larger slab moved those differences in rev-vdW-DF2 by a mean 0.08 eV (4% of their mean size) and at most 0.37 eV, in 9 cases, and the formation energies by a mean 0.05 eV (4% of their mean size) and at most 0.20 eV, in 9 cases.", "With three times the starts, on the same potential, 1 of 119 states and 1 of 15 tops were new or over 0.05 eV lower."], "sites": [{"site_under_the_outermost_atoms_Å": 0.0, "the_guest_lies": "beside or over the vacancy, rather than in it", "formation_energy_eV": {"rev-vdW-DF2": -0.3, "RPBE": 0.08, "BEEF-vdW": -0.27, "r²SCAN+rVV10": -0.35, "range": "0.43 eV, 172% of their mean size", "signs": "differ"}, "energy_over_that_at_4.5_Å_eV": {"rev-vdW-DF2": -4.0, "RPBE": -4.44, "BEEF-vdW": -4.51, "r²SCAN+rVV10": -4.6, "range": "0.60 eV, 14% of their mean size", "signs": "agree"}, "in_rev-vdW-DF2": {"move_off_the_site_Å": 2.05, "height_over_the_clean_face's_outermost_atoms_Å": 1.64, "nearest_neighbours_Å": {"Si": [2.35], "Mo": [2.8, 2.81]}, "bader_charge_e": -0.66, "largest_move_of_a_film_atom_Å": 0.24, "it_and_its_neighbours_Å": "Cl 0.00 0.00 1.64; Si 0.71 -1.25 -0.22; Mo 1.93 1.09 -0.07; Mo -1.92 -1.13 -0.07"}}, {"site_under_the_outermost_atoms_Å": 2.3, "the_guest_lies": "in the site", "formation_energy_eV": {"rev-vdW-DF2": 3.39, "RPBE": 4.26, "BEEF-vdW": 3.98, "r²SCAN+rVV10": 3.96, "range": "0.87 eV, 22% of their mean size", "signs": "agree"}, "energy_over_that_at_4.5_Å_eV": {"rev-vdW-DF2": -0.31, "RPBE": -0.27, "BEEF-vdW": -0.26, "r²SCAN+rVV10": -0.29, "range": "0.05 eV, 18% of their mean size", "signs": "agree"}, "in_rev-vdW-DF2": {"move_off_the_site_Å": 0.13, "height_over_the_clean_face's_outermost_atoms_Å": -2.13, "nearest_neighbours_Å": {"Mo": [2.36, 2.59, 2.6, 2.6, 2.83], "Si": [2.74, 2.74, 2.74, 2.81, 2.86]}, "bader_charge_e": -0.66, "largest_move_of_a_film_atom_Å": 0.36, "it_and_its_neighbours_Å": "Cl 0.00 0.00 -2.13; Mo 0.65 -1.14 -0.16; Mo -1.29 2.24 -2.28; Mo 2.59 -0.03 -2.30; Mo -1.27 -2.26 -2.30; Si 1.40 2.35 -2.23; Si -2.74 -0.03 -2.23; Si 1.37 -2.37 -2.27; Si -0.65 1.13 -4.62; Mo 0.69 -1.19 -4.61; Si -0.72 1.25 0.33"}}, {"site_under_the_outermost_atoms_Å": 4.5, "the_guest_lies": "in the site", "formation_energy_eV": {"rev-vdW-DF2": 3.7, "RPBE": 4.53, "BEEF-vdW": 4.24, "r²SCAN+rVV10": 4.25, "range": "0.83 eV, 20% of their mean size", "signs": "agree"}, "in_rev-vdW-DF2": {"move_off_the_site_Å": 0.09, "height_over_the_clean_face's_outermost_atoms_Å": -4.46, "nearest_neighbours_Å": {"Mo": [2.52, 2.58, 2.63, 2.63, 2.75], "Si": [2.72, 2.73, 2.73, 2.74, 2.77]}, "bader_charge_e": -0.65, "largest_move_of_a_film_atom_Å": 0.16, "it_and_its_neighbours_Å": "Cl 0.00 0.00 -4.46; Mo 0.65 -1.13 -2.31; Mo -1.29 2.23 -4.54; Mo -1.29 -2.29 -4.54; Mo 2.63 -0.03 -4.54; Si -0.67 1.16 -2.10; Si -2.73 -0.05 -4.53; Si 1.41 2.34 -4.53; Si 1.37 -2.37 -4.54; Mo 0.68 -1.18 -6.86; Si -0.66 1.14 -6.90"}}], "run_times": ["rev-vdW-DF2 single points on a crystal at several volumes in VASP, 2 runs (2 to 3 atoms): 395 to 444 s each on 16 vCPUs (AMD EPYC).", "RPBE single points on a crystal at several volumes in VASP, 2 runs (2 to 3 atoms): 23 to 72 s each on 16 vCPUs (AMD EPYC).", "BEEF-vdW single points on a crystal at several volumes in VASP, 2 runs (2 to 3 atoms): 395 to 454 s each on 16 vCPUs (AMD EPYC).", "r²SCAN+rVV10 single points on a crystal at several volumes in VASP, 2 runs (2 to 3 atoms): 367 to 568 s each on 16 vCPUs (AMD EPYC).", "a search with the learned potential PET-MAD, 4 runs (54 atoms): 36 to 64 s each on 16 vCPUs (AMD EPYC, Intel Xeon).", "rev-vdW-DF2 relaxation of a slab in VASP, with the learned potential PET-MAD choosing the steps, 5 runs (54 atoms): 250 to 521 s each on 16 vCPUs (AMD EPYC, Intel Xeon).", "rev-vdW-DF2 single point on a slab in VASP, with Bader's charges by critic2, 8 runs (54 atoms): 416 to 1,385 s each on 16 vCPUs (AMD EPYC, Intel Xeon).", "RPBE, BEEF-vdW and r²SCAN+rVV10 single points on a slab in VASP, 4 runs (54 atoms): 1,387 to 3,092 s each on 16 vCPUs (AMD EPYC, Intel Xeon).", "rev-vdW-DF2 test for spin in VASP, 4 runs (54 atoms): 1,042 to 5,185 s each on 16 vCPUs (AMD EPYC).", "rev-vdW-DF2 relaxation of a molecule, and its single points in four functionals, in VASP, 2 runs (2 atoms): 132 to 182 s each on 16 vCPUs (AMD EPYC)."]}